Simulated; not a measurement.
{"formula": "Ca2LaY", "space_group": "P4mm", "property": "a calculation that gave no result", "of": {"calculation": "magnetocrystalline anisotropy", "settings": {"functional": "r2SCAN", "self-consistent": false}}, "method": {"name": "magnetocrystalline anisotropy, for the crystal as relaxed in r²SCAN", "program": "dft"}, "notes": ["The remaining notes are on the crystal's structure and ground state.", "r²SCAN can give a metal moments that are too large, or that the real one lacks, and can choose the wrong order."], "structure": {"cell": {"a": 3.765, "c": 11.112}, "sites": [["Ca", "1a", 0, 0, 0], ["Ca", "1b", 0.5, 0.5, 0.27], ["La", "1a", 0, 0, 0.5296], ["Y", "1b", 0.5, 0.5, 0.752]], "relaxed_in": "r²SCAN", "starting_structure": "a calculated one from the Alexandria database"}, "ground_state": {"method": "r²SCAN", "program": "dft", "energy_above_hull_meV_per_atom": 47, "magnetic_order": "ferromagnetic"}, "notes_on_the_results": {"notes": ["The anisotropy is not settled, since the spins' response to spin–orbit coupling could not be solved."]}, "run_times": {"this_calculation": ["r²SCAN single point with force-theorem magnetic anisotropy, stopped by an error (4 atoms, 288 k-points, spin-polarised): 46 s on 16 vCPUs (AMD EPYC)."]}}